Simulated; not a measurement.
{"subject": "Segregation of Si in place of Al to the coincidence interface of RuAl(110) with Si-terminated 3C-SiC(111)", "series": ["Guests in place of Al at the coincidence interface of RuAl(110) with Si-terminated 3C-SiC(111), in which the guest changes", "Si in place of Al at the interfaces of RuAl (CsCl type), in which the other material or the faces that meet changes"], "method": "Plane-wave PAW r²SCAN, at a cutoff of 450 eV, with no spin–orbit coupling, zero-point energy or entropy. The periodic cell has 316 sites and one guest for every 1.64 nm² of the interface, 12.3 Å from its images. Its size is fixed, and its second interface, whose atoms are held, is 12.6 Å away across the RuAl. The learned potential PET-MAD proposed forms at the interface from 101 starts. r²SCAN relaxed 7 of those forms, mostly the likeliest to be lowest. The perfect crystal, in a cell of 128 sites, was searched likewise. Throughout, the perfect crystal included, the guest replaces one Al atom. It may prefer another sort of site, which isn't compared here. A guest beside a vacancy wasn't tried, and a large one may lie lower there. Nor was it tried on the sites of the SiC or inside that, where it may lie lower. Relaxations ran to 0.015 eV/Å, looser than the program's default, on 3 k-points with a Gaussian smearing of 0.25 eV. Each energy is a single point on 15 k-points, at a smearing of 0.15 eV, with a search for lower electronic states, extrapolated to no smearing. In those the program solves a few k-points and interpolates to the rest, which isn't its default, and the search's trials take a coarser mesh. The other cells' meshes are about as dense. The other methods are such single points on r²SCAN's lowest structures, scaled to their own volume of RuAl: PBEsol (390 eV, lengths × 0.9975) and RPBE (390 eV, lengths × 1.0131). Neighbours are an element's atoms up to 1.25 times as far as its nearest. A segregation energy is a form's energy less that of the guest's lowest form in the perfect crystal, so a negative one means that the interface binds it. Whether the guest would dissolve or precipitate isn't tested.", "known_errors": "In our tests on 6 cases at interfaces, twice the area moved the lowest segregation energy by 0.04 eV on average (8% of the mean size, and at most 0.11 eV), and the change in the work of separation by 0.07 eV on average (8% of the mean size, and at most 0.18 eV). Harder searches on other potentials found a form over 0.05 eV lower, in the bulk or at the interface, in none of 20 random cases, and on the faces in 4 of 20. None of those tests had a compound wire or SiO2. ", "lab_check": "Too few measurements could be compared to pass or fail our segregation energies at interfaces. Against the only one, a loosely measured enthalpy at Al's interface with Al₂O₃, r²SCAN bound the guest too weakly, by 57% of the measured size.", "clean_interface": {"method": "r²SCAN", "surface_cells_of_wire_and_partner": [13, 20], "angle_between_their_shortest_lattice_vectors_deg": 16.1, "wire_strain_percent": 0, "partner_principal_strains_percent": [0.8, -1.3], "wire_thickness_A": 12.6, "partner_thickness_A": 10.4, "wire_atoms_in_a_full_layer": 26, "wire_atoms_added_at_the_interface": 0, "wires_outer_layers": [{"atoms": 26, "spacing_from_the_partners_first_layer_A": 2.27}], "pairs_across_the_interface": {"Al-C": {"shortest_A": 3.01}, "Al-Si": {"shortest_A": 2.57, "within_2.78_A": {"pairs_per_nm2": 5.5, "mean_A": 2.66}}, "Ru-C": {"shortest_A": 2.39, "within_2.66_A": {"pairs_per_nm2": 2.4, "mean_A": 2.45}}, "Ru-Si": {"shortest_A": 2.36, "within_3.08_A": {"pairs_per_nm2": 14.7, "mean_A": 2.55}}}, "work_of_separation_J_m2": 3.78, "work_of_parting_one_layer_within_the_wire_J_m2": 4.19, "found_by": "learned potentials' searches over translations and the number of the wire's formula units, with the lowest forms relaxed in r²SCAN. The orientation and termination were chosen, and the interface was kept sharp."}, "doubts": ["Some of these results are doubtful; see the notes after them."], "in_the_perfect_crystal": [{"form": "in place of Al", "r²SCAN": {"site_without_the_guest": {"neighbours": "8 Ru at a mean 2.58 Å and 6 Al at a mean 2.98 Å", "Voronoi_volume_A3": 13.3}, "guest_to_neighbours_A": {"Ru": [2.52, 2.52, 2.52, 2.53, 2.53, 2.53, 2.53, 2.53], "Al": [3.02, 3.02, 3.02, 3.02, 3.02, 3.02]}, "guest_Voronoi_volume_A3": 12.7, "largest_move_of_the_host_A": 0.06, "guest_Bader_charge_e": 0.58, "guest_Hirshfeld_moment_muB": 0.0}, "PBEsol": {"guest_Hirshfeld_moment_muB": 0.0}, "RPBE": {"guest_Hirshfeld_moment_muB": 0.0}}], "at_the_interface": [{"form": "in place of Al, 1.4 Å from the plane", "such_places_per_nm2": 0.61, "r²SCAN": {"site_without_the_guest": {"neighbours": "6 Ru at a mean 2.52 Å, 1 Si at a mean 2.57 Å and 4 Al at a mean 2.92 Å", "Voronoi_volume_A3": 13.6}, "guest_to_neighbours_A": {"Ru": [2.39, 2.42, 2.46, 2.49, 2.5, 2.56], "Si": [2.52], "Al": [2.91, 2.92, 2.93, 3.03]}, "guest_Voronoi_volume_A3": 13.1, "largest_move_of_the_host_A": 0.07, "guest_Bader_charge_e": 0.35, "guest_Hirshfeld_moment_muB": 0.0, "segregation_energy_eV": -0.19}, "PBEsol": {"guest_Hirshfeld_moment_muB": 0.0}, "RPBE": {"guest_Hirshfeld_moment_muB": 0.0}}, {"form": "in place of Al, 1.3 Å from the plane", "such_places_per_nm2": 0.61, "r²SCAN": {"site_without_the_guest": {"neighbours": "6 Ru at a mean 2.55 Å, 3 Si at a mean 3.08 Å, 4 Al at a mean 2.94 Å and 3 C at a mean 3.65 Å", "Voronoi_volume_A3": 14.1}, "guest_to_neighbours_A": {"Ru": [2.39, 2.44, 2.45, 2.47, 2.48, 2.56], "Si": [2.77, 3.28, 3.42], "Al": [2.82, 2.89, 2.96, 3.14]}, "guest_Voronoi_volume_A3": 13.5, "largest_move_of_the_host_A": 0.1, "guest_Bader_charge_e": 0.55, "guest_Hirshfeld_moment_muB": 0.0, "segregation_energy_eV": 0.01}}, {"form": "in place of Al, 3.4 Å from the plane (the tightest site)", "such_places_per_nm2": 0.61, "r²SCAN": {"site_without_the_guest": {"neighbours": "8 Ru at a mean 2.57 Å and 6 Al at a mean 2.97 Å", "Voronoi_volume_A3": 13.1}, "guest_to_neighbours_A": {"Ru": [2.46, 2.48, 2.51, 2.53, 2.54, 2.54, 2.54, 2.56], "Al": [2.98, 2.99, 2.99, 3.0, 3.02, 3.05]}, "guest_Voronoi_volume_A3": 12.6, "largest_move_of_the_host_A": 0.07, "guest_Bader_charge_e": 0.58, "guest_Hirshfeld_moment_muB": 0.0, "segregation_energy_eV": 0.02}}, {"form": "in place of Al, 1.3 Å from the plane", "such_places_per_nm2": 0.61, "r²SCAN": {"site_without_the_guest": {"neighbours": "6 Ru at a mean 2.55 Å, 4 Al at a mean 2.94 Å, 3 Si at a mean 3.06 Å and 3 C at a mean 3.56 Å", "Voronoi_volume_A3": 14.1}, "guest_to_neighbours_A": {"Ru": [2.36, 2.41, 2.45, 2.49, 2.54, 2.54], "Al": [2.74, 2.85, 2.98, 3.21], "Si": [2.94, 3.1, 3.43]}, "guest_Voronoi_volume_A3": 13.4, "largest_move_of_the_host_A": 0.11, "guest_Bader_charge_e": 0.55, "guest_Hirshfeld_moment_muB": 0.0, "segregation_energy_eV": 0.06}}, {"form": "in place of Al, 1.3 Å from the plane", "such_places_per_nm2": 0.61, "r²SCAN": {"site_without_the_guest": {"neighbours": "6 Ru at a mean 2.56 Å, 1 Si at a mean 2.63 Å, 4 Al at a mean 2.90 Å and 3 C at a mean 3.65 Å", "Voronoi_volume_A3": 14.1}, "guest_to_neighbours_A": {"Ru": [2.39, 2.43, 2.45, 2.52, 2.55, 2.55], "Si": [2.64], "Al": [2.83, 2.83, 2.95, 3.02]}, "guest_Voronoi_volume_A3": 13.4, "largest_move_of_the_host_A": 0.11, "guest_Bader_charge_e": 0.45, "guest_Hirshfeld_moment_muB": 0.0, "segregation_energy_eV": 0.06}}, {"form": "in place of Al, 1.3 Å from the plane", "such_places_per_nm2": 0.61, "r²SCAN": {"site_without_the_guest": {"neighbours": "6 Ru at a mean 2.56 Å, 1 Si at a mean 2.61 Å and 4 Al at a mean 2.96 Å", "Voronoi_volume_A3": 14.0}, "guest_to_neighbours_A": {"Ru": [2.34, 2.38, 2.48, 2.5, 2.54, 2.59], "Si": [2.63], "Al": [2.79, 2.81, 3.06, 3.24]}, "guest_Voronoi_volume_A3": 13.2, "largest_move_of_the_host_A": 0.15, "guest_Bader_charge_e": 0.5, "guest_Hirshfeld_moment_muB": 0.0, "segregation_energy_eV": 0.09}}, {"form": "in place of Al, 1.3 Å from the plane (the roomiest site)", "such_places_per_nm2": 0.61, "r²SCAN": {"site_without_the_guest": {"neighbours": "6 Ru at a mean 2.61 Å, 2 Si at a mean 2.88 Å, 4 Al at a mean 2.89 Å and 3 C at a mean 3.65 Å", "Voronoi_volume_A3": 14.5}, "guest_to_neighbours_A": {"Ru": [2.38, 2.42, 2.51, 2.56, 2.58, 2.62], "Si": [2.64, 3.29], "Al": [2.86, 2.86, 2.93, 2.96]}, "guest_Voronoi_volume_A3": 13.7, "largest_move_of_the_host_A": 0.33, "guest_Bader_charge_e": 0.44, "guest_Hirshfeld_moment_muB": 0.0, "segregation_energy_eV": 0.34}}], "lowest_form": {"segregation_energy_eV": {"r²SCAN": -0.19, "PBEsol": -0.17, "RPBE": -0.17}, "agreement": "The methods agree on the sign. In r²SCAN, PBEsol and RPBE the interface binds the guest. They span 0.02 eV, or 11% of the largest."}, "cohesion": {"method": "The cell is parted between its two materials by 13 Å of vacuum, with a dipole correction, and relaxed. The change in the work of separation is the guest's energy on the faces less that in its lowest form at the interface (Rice and Wang's measure), so a positive one strengthens it and a negative one embrittles it. This is ideal brittle parting, with no plasticity, and it matters only as far as the guest gathers there. r²SCAN relaxed 3 of the potential's forms on the faces. The two materials stay joined at the cell's second interface.", "lab_check": "This sort missed its lab check, of the sign of a guest's effect on adhesion. With the guest in the lowest form that counted on either face, r²SCAN (in some cases r²SCAN+rVV10) had the right sign in 12 of 13 cases where it lowers a measured adhesion, and in 6 of 11 where it raises one (3 of 11 before we found values on oxides' faces unsound, and stopped counting them). With the guest kept on the wire's face those were 9 of 13 and 9 of 11. Most of the measurements are loose, and a bare face can be far more reactive than a real one.", "doubts": ["Some of these results are doubtful; see the notes after them."], "with_the_guest_on_the_face_of_the_wire": {"form": "in place of Al, 0.2 Å beneath the outermost plane of the face of RuAl", "r²SCAN": {"site_without_the_guest": {"neighbours": "6 Ru at a mean 2.58 Å and 4 Al at a mean 2.97 Å"}, "guest_to_neighbours_A": {"Ru": [2.45, 2.45, 2.49, 2.49, 2.49, 2.49], "Al": [2.89, 2.89, 3.04, 3.05]}, "largest_move_of_the_host_A": 0.1, "guest_Bader_charge_e": 0.45, "guest_Hirshfeld_moment_muB": 0.01, "change_in_work_function_eV": 0.0, "segregation_energy_eV": -0.11}, "PBEsol": {"guest_Hirshfeld_moment_muB": 0.0}, "RPBE": {"guest_Hirshfeld_moment_muB": 0.0}, "change_in_work_of_separation_eV_per_guest": {"r²SCAN": 0.08, "PBEsol": 0.13, "RPBE": 0.06}, "at_this_coverage": {"r²SCAN": {"J_m2": 0.01, "percent_of_the_clean_work": 0.2}}, "agreement": "The methods agree on the sign. In r²SCAN, PBEsol and RPBE it raises the work of separation of the interface. They span 0.07 eV, or 54% of the largest."}, "with_the_guest_on_the_face_of_the_other_material": {"form": "1.4 Å beyond the outermost plane of the face of SiC, with one Al site left empty on the other face", "r²SCAN": {"site_without_the_guest": {"neighbours": "6 Ru at a mean 2.58 Å and 4 Al at a mean 2.97 Å"}, "guest_to_neighbours_A": {"C": [2.2], "Si": [2.35, 2.36, 2.36]}, "largest_move_of_the_host_A": 0.35, "guest_Bader_charge_e": 0.18, "guest_Hirshfeld_moment_muB": 0.05, "change_in_work_function_eV": -0.16, "segregation_energy_eV": 2.34}, "PBEsol": {"guest_Hirshfeld_moment_muB": 0.07}, "RPBE": {"guest_Hirshfeld_moment_muB": 0.06}, "change_in_work_of_separation_eV_per_guest": {"r²SCAN": 2.52, "PBEsol": 2.76, "RPBE": 2.38}, "at_this_coverage": {"r²SCAN": {"J_m2": 0.25, "percent_of_the_clean_work": 6.5}}, "agreement": "The methods agree on the sign. In r²SCAN, PBEsol and RPBE it raises the work of this parting, which isn't the easiest. They span 0.38 eV, or 14% of the largest."}, "notes_on_the_results": {"doubts": ["In r²SCAN, PBEsol and RPBE, on the faces, the cell without the guest is magnetic, and the guest can change its moments."]}}, "structure": {"about": "The lowest form at the interface, relaxed in r²SCAN, in Å, from the guest outwards. The interface is normal to z.", "cell": [[-8.948, 8.436, 0.0], [-5.965, -12.655, 0.0], [-0.541, -0.177, 22.971]], "atoms": "Si 0.00 0.00 0.00; Ru -1.44 0.03 -1.91; Ru 1.52 -0.01 -1.89; Ru -1.27 -2.10 0.20; Ru 1.36 2.07 0.25; Ru -1.37 2.08 0.22; Si -0.14 -0.07 2.52; Ru 1.45 -2.09 0.22; Al 0.07 2.12 -1.98; Al -2.92 0.04 0.10; Al 0.02 -2.13 -2.02; Al 3.02 -0.08 0.09; C 1.11 1.21 3.16; C -1.88 0.34 3.11; C 0.40 -1.72 3.21; Si 0.67 2.91 2.46; Si 2.13 -2.11 2.48; Si 2.84 0.84 2.53; Si -2.31 2.04 2.43; Si -0.90 -2.90 2.50; Al 0.06 0.00 -4.02; Al -2.91 -2.09 -1.88; Al -2.93 2.14 -1.84; Al 3.00 2.09 -1.84; Si -3.15 -0.99 2.49; Al 3.03 -2.12 -1.87; Al 0.12 4.32 0.08; Al 0.01 -4.34 0.16; C -1.09 3.36 3.08; C 3.35 -0.85 3.17; Ru -1.46 2.12 -4.01; Ru -1.46 -2.10 -4.03; Ru -4.40 0.03 -1.89; Ru 1.56 -2.12 -4.00; Ru 1.56 2.11 -4.01; Ru -4.31 -2.15 0.41; Ru -1.41 4.23 -1.95; Ru -1.41 -4.23 -1.96; Ru 4.35 2.13 0.70; Ru 4.53 0.04 -1.86; Ru 1.53 -4.26 -1.87; Ru 1.54 4.22 -1.98; C -2.60 -2.58 3.26; Ru -4.35 2.31 0.66; Al -2.93 0.01 -4.04; Al 3.03 0.00 -3.99; Ru 4.55 -2.13 0.25; Al -2.83 -4.18 0.07; Al 2.91 4.21 0.06; Al 2.97 -4.18 0.14; Al -2.81 4.30 0.07; Si 1.13 1.21 5.06; Si -1.86 0.36 5.02; Si 0.40 -1.72 5.08; C 4.14 2.07 3.08; C 1.90 4.18 3.16; C 2.64 -3.81 3.17; C -0.38 -4.62 3.17; C -4.06 2.49 3.05; Si 1.34 -5.01 2.58; Si 5.06 -1.35 2.47; Al -5.80 -0.02 0.11; C -4.86 -0.47 3.17; Si 3.64 3.80 2.56; Al 0.06 -4.22 -4.05; Al 0.06 4.23 -4.06; C -0.61 1.64 5.65; Si -1.57 5.12 2.50; C 1.65 -0.46 5.71; Si -3.88 -3.75 2.53; C -1.34 -1.31 5.70; Al 6.01 -0.02 0.17; Si -5.35 1.20 2.54; Si -1.09 3.33 5.00; Si 3.36 -0.88 5.05; Si -2.59 -2.58 5.10; Ru -1.42 0.00 -6.12; Ru -4.43 -2.08 -3.97; Ru -4.43 2.11 -3.97; Ru 1.56 0.00 -6.12; Ru 4.53 -2.10 -3.95; Ru 4.52 2.11 -3.97; Ru -4.42 -4.18 -1.92; Ru -4.43 4.20 -1.87; Ru 4.49 4.18 -1.92; Al 0.05 2.12 -6.11; Al 0.06 -2.11 -6.11; Al -5.90 -2.08 -1.80; Ru -1.38 6.36 0.34; Ru -1.52 -6.34 0.14; Al -2.93 -4.21 -4.04; Al -2.95 4.23 -4.01; Si 1.38 5.88 2.50; Si 4.37 -4.21 2.50; Al 3.04 -4.22 -4.00; Ru 1.60 6.37 0.17; Si -1.61 -5.89 2.45; Al 3.04 4.23 -4.07; Si 5.92 1.59 2.49; C 2.40 2.47 5.65; Al 6.01 2.13 -1.82; Al 0.07 -6.36 -1.88; Al 0.04 6.38 -1.88; Si -5.94 -1.83 2.41; C 0.90 -3.42 5.70; C -3.59 0.78 5.64; Ru 1.57 -6.53 0.73; Si 1.89 4.17 5.05; Si 4.14 2.05 5.03; Si 2.63 -3.82 5.05; Si -0.37 -4.65 5.05; Si -4.08 2.47 5.01; Si -4.84 -0.48 5.04; C -0.31 6.25 3.29; C 6.33 -0.09 3.15; Al -2.94 2.11 -6.12; C -3.33 5.43 3.19; Al -2.95 -2.09 -6.14; Al 3.06 -2.12 -6.08; Al 3.03 2.13 -6.10; C -3.34 -5.48 3.15; Al -5.92 0.01 -4.00; Al -2.90 6.35 -1.84; Al 6.01 0.02 -4.00; Al 3.04 -6.32 -1.78; Al 3.02 6.34 -1.99; C 0.16 4.56 5.70; C 4.63 0.37 5.67; C -2.84 3.73 5.64; C 3.88 -2.57 5.68; C -5.62 -3.49 3.19; C -2.09 -4.27 5.71; C -4.34 -2.17 5.68; Ru -4.44 0.01 -6.11; Ru 4.50 0.00 -6.09; Ru -1.45 4.23 -6.12; Ru -1.44 -4.21 -6.16; Ru 1.55 -4.22 -6.13; Ru 1.56 -6.32 -3.96; Ru -1.44 6.35 -3.97; Ru 1.55 4.24 -6.15; Ru -1.43 -6.33 -4.02; C 1.87 -6.75 3.09; Ru 1.53 6.35 -4.03; Si -0.60 1.63 7.55; Si 1.65 -0.46 7.59; Si -1.34 -1.31 7.57; Si -0.34 6.27 5.11; Si -3.34 5.44 5.06; C -0.09 -0.05 8.18; Si -3.34 -5.51 5.05; Al 0.11 0.01 -8.21; Si -0.89 7.84 2.52; Si -5.58 -3.46 5.06; C -1.10 -7.60 3.17; Si 2.40 2.46 7.57; Si 0.90 -3.43 7.58; Si -3.58 0.77 7.55; Si 0.61 -8.01 2.53; Al -0.05 -8.43 0.04; C 5.39 3.32 5.61; C 3.14 5.44 5.67; Al 0.04 8.50 0.12; C 3.13 -5.54 5.64; C 0.15 -6.36 5.66; Ru -1.43 2.12 -8.22; Al -2.89 0.02 -8.13; Ru 1.57 -2.13 -8.21; Ru 1.53 2.15 -8.23; Ru -1.42 -2.10 -8.26; Ru -4.42 -4.19 -6.14; Si 1.86 -6.78 5.04; C -6.58 -0.05 5.63; Ru 4.53 -4.22 -6.12; C 0.66 2.87 8.20; Ru 4.54 4.24 -6.16; C -2.35 2.04 8.17; Al -5.91 -2.09 -6.10; C 2.15 -2.17 8.20; C 2.92 0.79 8.22; Ru 7.51 2.14 -3.96; Ru 1.56 -8.42 -1.85; C -0.82 -3.00 8.21; Al 3.01 0.01 -8.25; Al 0.06 -6.31 -6.12; C -3.07 -0.92 8.19; Al 6.02 2.11 -6.08; Al 0.05 6.35 -6.12; Ru -1.45 8.51 -1.87; Si 0.16 4.57 7.58; Si -2.83 3.73 7.55; Si 3.88 -2.58 7.57; Si 4.63 0.36 7.58; Si -2.08 -4.26 7.59; Si -4.32 -2.17 7.56; C -2.09 6.68 5.69; Si -1.10 -7.62 5.05; Al 0.02 4.25 -8.21; Al -2.93 6.34 -6.08; Al 0.04 -4.21 -8.27; Al 3.03 -6.32 -6.12; Al 0.05 -8.43 -4.01; Al 3.04 6.35 -6.14; Al 0.05 8.46 -4.01; C 0.91 7.53 5.71; Ru 4.51 2.12 -8.19; Ru 4.52 -2.12 -8.21; Ru -4.42 2.09 -8.28; Ru -4.44 -2.05 -8.30; C 3.66 3.73 8.17; Al -2.93 4.22 -8.22; Al -2.91 -4.20 -8.26; C -1.59 4.98 8.19; Al 3.06 -4.23 -8.23; C 5.14 -1.34 8.20; C 1.40 -5.13 8.21; Al 3.06 4.24 -8.29; C -5.32 1.19 8.17; Si 3.14 5.43 7.56; Si 5.38 3.31 7.53; C -3.82 -3.86 8.20; Si 3.13 -5.55 7.56; Si 0.15 -6.38 7.56; Si -6.57 -0.06 7.54; Al 5.95 0.00 -8.13; Si -0.10 -0.04 10.08; Si -2.60 8.36 5.04; Al -5.99 0.02 -8.16; C 1.42 5.84 8.19; C 5.88 1.63 8.18; C -4.58 4.16 8.17; C -1.58 -5.96 8.20; C 1.18 -9.74 3.01; C -6.06 -1.76 8.15; Si -2.08 6.69 7.58; Ru -1.44 0.09 -10.27; Al 0.15 -2.03 -10.24; Ru 1.53 -6.29 -8.26; Ru 1.49 0.04 -10.39; Ru -1.45 6.37 -8.23; Ru -1.42 -6.32 -8.28; Al 0.03 2.16 -10.29; Ru 1.52 -8.43 -6.11; Si 0.65 2.85 10.11; Ru -1.44 8.46 -6.10; Ru 1.56 6.34 -8.26; Si 2.14 -2.15 10.08; Si -2.36 2.05 10.07; Si -0.81 -2.98 10.09; Ru 1.44 -10.45 0.53; Si 2.91 0.76 10.13; Si -3.07 -0.90 10.11; Si 0.91 7.54 7.58; C -1.84 0.37 10.65; C 1.18 1.17 10.72; Al 3.08 -2.10 -10.20; Al 2.99 2.09 -10.23; C 0.42 -1.70 10.74; Al -2.85 -2.11 -10.30; Al -2.94 2.11 -10.30; Si 1.16 -9.77 4.98; Ru -4.38 -0.10 -10.20; C -1.09 3.25 10.71; Ru -1.38 4.25 -10.33; C -1.35 9.64 5.65; C 3.42 -0.95 10.69; Ru 4.49 -0.02 -10.35; Ru 7.51 2.09 -8.21; C -2.55 -2.64 10.72; Si 3.65 3.75 10.07; Ru 1.60 4.26 -10.41; Si -1.55 4.97 10.11; Ru 1.51 -4.21 -10.47; C -0.83 7.95 8.17; Si 5.16 -1.34 10.11; Si -5.32 1.15 10.08; Ru -1.37 -4.16 -10.59; Si -3.83 -3.85 10.09; Si 1.42 -5.19 10.13; C 0.65 -8.08 8.16; C 1.91 4.14 10.65; C -4.80 -0.52 10.67; C -0.35 -4.69 10.74; C -4.12 2.46 10.71; C 2.61 -3.86 10.77; Si 1.40 5.84 10.09; Al 0.10 8.44 -8.21; C 4.19 2.07 10.82; Si -4.56 4.15 10.06; Si 5.91 1.60 10.08; Al 0.07 -8.43 -8.28; Si -1.59 -5.98 10.09; Si -6.04 -1.73 10.03; Ru -4.44 -4.13 -10.35; Al 5.98 2.13 -10.20; Al 0.06 6.39 -10.28; Al 0.03 -6.42 -10.30; Ru 4.58 4.12 -10.45; Al -6.01 -2.20 -10.36; Ru 4.54 -4.27 -10.48; Si -1.34 9.63 7.54; C -0.32 6.25 10.64; Al -2.96 6.30 -10.22; Al 2.98 -6.31 -10.27; Al 3.08 6.36 -10.26; C -3.30 5.35 10.76; C -5.55 -3.42 10.68; C -3.31 -5.54 10.76; Si -0.82 7.96 10.08; C 1.91 -6.91 10.70; Si 0.65 -8.12 10.06; C -1.07 -7.65 10.71; Ru -1.61 8.45 -10.22; Ru 1.68 -8.46 -10.40; C -2.54 8.36 10.66; C 1.18 -9.79 10.67"}, "notes_on_the_results": {"doubts": ["In r²SCAN, at the interface, the cell without the guest is magnetic, which may be an artefact."]}, "run_times": ["relaxations with the learned potential PET-MAD, which propose the guest's sites, 3 runs (128 to 316 atoms): 74 to 1,002 s each on 16 vCPUs (AMD EPYC).", "r²SCAN relaxation, 2 runs (128 atoms): 93 to 148 s each on 8 vCPUs (AMD EPYC).", "r²SCAN single point, with a search for lower electronic states, in the DFT code (128 atoms): 162 s on 16 vCPUs (AMD EPYC).", "r²SCAN single point, with a search for lower electronic states, in the DFT code, 4 runs (128 to 316 atoms): 28 to 324 s each on one H200.", "PBEsol stresses of the perfect crystal, for its lattice, in the DFT code (2 atoms): 5 s on 16 vCPUs (AMD EPYC).", "PBEsol single point, with a search for lower electronic states, in the DFT code (128 atoms): 84 s on 16 vCPUs (AMD EPYC).", "PBEsol single point, with a search for lower electronic states, in the DFT code, 4 runs (128 to 316 atoms): 22 to 57 s each on one H100.", "RPBE stresses of the perfect crystal, for its lattice, in the DFT code (2 atoms): 5 s on 16 vCPUs (AMD EPYC).", "RPBE single point, with a search for lower electronic states, in the DFT code (128 atoms): 352 s on 16 vCPUs (Intel Xeon).", "RPBE single point, with a search for lower electronic states, in the DFT code, 4 runs (128 to 316 atoms): 21 to 51 s each on one H100.", "r²SCAN relaxation, 3 runs (316 atoms): 16 to 52 s each on one H200.", "r²SCAN relaxation, 8 runs (316 atoms): 190 to 836 s each on 16 vCPUs (AMD EPYC, Intel Xeon).", "r²SCAN single point, with a search for lower electronic states, in the DFT code, 13 runs (316 atoms): 80 to 133 s each on one H100.", "PBEsol single point, with a search for lower electronic states, in the DFT code, 2 runs (316 atoms): 38 to 41 s each on one H200.", "RPBE single point, with a search for lower electronic states, in the DFT code, 2 runs (316 atoms): 34 to 41 s each on one H200.", "r²SCAN relaxation, 7 runs (316 atoms): 47 to 84 s each on one H100."]}